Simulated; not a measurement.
{"formula": "BaSrS2", "space_group": "R3m", "property": "electric field gradients and quadrupole couplings", "method": {"name": "r²SCAN+rVV10", "program": "dft", "known_error": "In our tests on 74 crystals, 83 quadrupole couplings of various elements lay typically 10% from the measured ones, and within 25% four times in five, though small ones can be far off."}, "notes": ["The gradients are for atoms at rest. Vzz is the tensor's principal value of largest size. A coupling is the size of eQVzz/h, for the isotope's tabulated quadrupole moment Q (Stone, IAEA, INDC(NDS)-0833, 2021). A site's number counts its element's sites in the structure's order.", "The remaining notes are on the crystal's structure and ground state.", "The gap in r²SCAN+rVV10 is typically 20 to 30% too narrow, by our tests."], "caution": "The crystal's structure or ground state is in some doubt; see the notes after the results.", "values": {"sites": {"Ba": {"Vzz_1e21_V_per_m2": -9.25, "asymmetry": 0.0, "isotope": "137Ba", "quadrupole_coupling_size_MHz": 52.8, "highest_NQR_line_MHz": 26.4}, "Sr": {"Vzz_1e21_V_per_m2": 0.63, "asymmetry": 0.0, "isotope": "87Sr", "quadrupole_coupling_size_MHz": 4.65, "highest_NQR_line_MHz": 0.774}, "S1": {"Vzz_1e21_V_per_m2": -0.187, "asymmetry": 0.0, "Vzz_axis": "along c", "isotope": "33S", "quadrupole_coupling_size_MHz": 0.314, "highest_NQR_line_MHz": 0.157}, "S2": {"Vzz_1e21_V_per_m2": 0.41, "asymmetry": 0.0, "Vzz_axis": "along c", "isotope": "33S", "quadrupole_coupling_size_MHz": 0.695, "highest_NQR_line_MHz": 0.347}}}, "structure": {"cell": {"a": 4.28, "c": 22.439}, "sites": [["Ba", "3a", 0, 0, 0], ["Sr", "3a", 0, 0, 0.169], ["S", "3a", 0, 0, 0.5796], ["S", "3a", 0, 0, 0.7566]], "relaxed_in": "r²SCAN+rVV10", "starting_structure": "a calculated one from the Alexandria database"}, "ground_state": {"method": "r²SCAN+rVV10", "program": "dft", "energy_above_hull_meV_per_atom": 85, "magnetic_order": "none"}, "notes_on_the_results": {"notes": ["By Löwdin's projections, S1's p orbital along the axis of Vzz holds 1.61 electrons, and the two across it 1.61 each on average; S2's p orbital along the axis of Vzz holds 1.60 electrons, and the two across it 1.62 each on average. These counts move charge from anions to cations, so they compare only between sites with like neighbours, and to about 0.03 electron. In our tests an imbalance of under 0.2 electron followed the gradient poorly.", "The remaining notes are on the crystal's structure and ground state.", "Another structure of this formula, one from Alexandria in space group R-3m, lies 72 meV per atom below the crystal."]}, "run_times": {"this_property": ["r²SCAN+rVV10 single point with electric field gradients (4 atoms, 392 k-points): 13 s on 4 vCPUs (Intel Xeon).", "r²SCAN+rVV10 single point (4 atoms, 392 k-points): 20 s on 4 vCPUs (Intel Xeon).", "Together these used 2.2 vCPU-minutes."]}}